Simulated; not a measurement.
{"formula": "CaFe2AmO6", "space_group": "P2_1", "property": "orbital make-up of the electronic states", "method": {"name": "r²SCAN+U (U = 2.5 eV on Fe), with Löwdin's projections of the states", "program": "our DFT code", "known_error": "In our tests on eleven compounds of Cr to Ni, VASP's U, which acts on other orbitals than our DFT code's, gave the d states 1 to 9 points more of the valence edge, in one made the lowest empty state another band's, and moved the d states' centre up by up to 0.4 eV and the anion's p down by up to 0.6 in the five where those were compared, while another choice of orbitals often changes a share by 10 to 60% of itself."}, "notes": ["Our DFT code projects the states on free atoms' orbitals, made orthogonal by Löwdin's method, and our own script averages over energy, so counts and shares are approximate.", "A shell's centre is the mean energy of the middle 80% of its filled states, over all its element's atoms, and its marks are the means around their 10% and 90% points. Its count includes its share of the bonds, so a formally empty shell has one too.", "What a shell has below the lowest energy that is counted, as in the 2s bands of N, O and F, is left out, so its count can be short.", "Energies are from the valence-band top, and states are counted down to −12 eV. A shell may have gaps between its marks, so its centre is a mean and needn't be a level. Weight in a distant band can pull a mark far out, and the centre too.", "The U lowers the filled states of the shell that it acts on and raises the empty ones, so these figures depend on its size.", "In reality the 5f states of Am are much changed by spin–orbit coupling and by correlation, which are left out, so their figures are only a rough guide.", "The shares of the highest filled and the lowest empty state are means over any states that are degenerate with them. Those within 0.3 eV can differ, since a flatter band nearby can outweigh that state.", "The rest of the states lies in shells that aren't named, such as most elements' outer s, or in no orbital, as between the atoms. Most metals' empty p shells aren't projected on, so their neighbours' counts and shares take in part of that weight.", "The empty d shell of Ca is projected on for the shares, and not for the counts.", "The d shells of Ca and Am are wide enough to take in part of the neighbours' states, so their weight in the filled states can be too high.", "The remaining notes are on the crystal's structure and ground state.", "Nearly all the compounds of Am from which the hull is built are copies of like elements' compounds, so a missing competing phase is likelier than usual.", "A partly filled 5f shell has several states in r²SCAN, and a calculation can end in one that is up to 0.1 eV per atom above the lowest, with another gap and another ranking of the magnetic orders. An order of the 5f electrons can distort a crystal far more here than it really does: in our tests it strained a cubic one by 3.5%. In our tests against measurement, r²SCAN bound trivalent americium too weakly, by about 0.8 eV for each Am atom, and tetravalent by 0.4. So it can make americium divalent where it really isn't.", "The ground state's moments on americium are the spins alone, without the orbital moments that spin–orbit coupling brings. In trivalent americium, the usual kind, the orbital moment cancels the spin, so americium may really have no moment.", "r²SCAN puts the filled 5f levels of americium too high and the empty ones too low, so the real gap may be much wider than r²SCAN's, as it was by 1.5 to 2 eV in our tests of three dioxides.", "With spin–orbit coupling a gap in r²SCAN+U is usually too narrow, so it needn't be nearer the real one than the gap without.", "r²SCAN+U can choose the wrong magnetic order, or give one to a crystal that really has none."], "structure": {"cell": {"a": 5.354, "b": 7.681, "c": 5.617, "beta": 90.02}, "sites": [["Ca", "2a", 0.0194, 0, 0.4411], ["Fe", "2a", 0.0068, 0.2421, 0.9924], ["Fe", "2a", 0.4963, 0.2436, 0.5077], ["Am", "2a", 0.4869, 0.9653, 0.9288], ["O", "2a", 0.1204, 0.5014, 0.9638], ["O", "2a", 0.2056, 0.8117, 0.7184], ["O", "2a", 0.2093, 0.1927, 0.7086], ["O", "2a", 0.2957, 0.8115, 0.2084], ["O", "2a", 0.314, 0.1966, 0.192], ["O", "2a", 0.396, 0.4982, 0.451]], "relaxed_in": "r²SCAN+U (U = 2.5 eV on Fe)", "starting_structure": "a guess, made by putting other elements into another crystal's structure, with its cell estimated from like compounds, by learned potentials and a fit to DFT's volumes"}, "values": {"filled_shells": {"Fe 3d": {"electrons_per_atom": 5.7, "centre_eV": -5.58, "lower_mark_eV": -6.7, "upper_mark_eV": -1.6}, "Am 6d": {"electrons_per_atom": 1.3, "centre_eV": -3.62, "lower_mark_eV": -5.8, "upper_mark_eV": -1.6}, "Am 5f": {"electrons_per_atom": 5.9, "centre_eV": -1.09, "lower_mark_eV": -2.9, "upper_mark_eV": -0.2}, "O 2p": {"electrons_per_atom": 5.0, "centre_eV": -2.62, "lower_mark_eV": -5.2, "upper_mark_eV": -0.8}}, "shares_within_0.3_eV_of_the_valence_band_top_percent": {"Am 5f": 46, "O 2p": 44, "Fe 3d": 7, "Ca 3d": 1, "Am 6d": 1, "the rest": 3}, "shares_within_0.3_eV_of_the_conduction_band_bottom_percent": {"Am 5f": 70, "O 2p": 23, "Fe 3d": 3, "Am 6d": 1, "Ca 3d": 1, "the rest": 3}, "shares_of_the_highest_filled_state_percent": {"Am 5f": 52, "O 2p": 41, "Fe 3d": 4, "Am 6d": 1, "the rest": 2}, "shares_of_the_lowest_empty_state_percent": {"Am 5f": 71, "O 2p": 22, "Fe 3d": 3, "Ca 3d": 1, "Am 6d": 1, "the rest": 3}}, "ground_state": {"method": "r²SCAN+U", "program": "our DFT code", "energy_above_hull_meV_per_atom": 55, "magnetic_order": "antiferromagnetic"}, "notes_on_the_results": {"notes": ["The remaining notes are on the crystal's structure and ground state.", "The crystal's relaxation began in space group P-1 with 20 atoms in the primitive cell, and didn't keep that symmetry."]}, "run_times": {"this_property": ["Our DFT code, r²SCAN+U single point with density of states, 2 runs (20 atoms, 120 k-points, 880-point k-mesh for the density of states, spin-polarised): 15 to 20 min each on 16 vCPUs (Intel Xeon).", "Of these, the runs added for the analysis of the shells (methods run: r²SCAN+U) used 3.9 vCPU-hours.", "Of these, the runs added for the analysis of the band edges (methods run: r²SCAN+U) used 5.2 vCPU-hours.", "A calculation may also rest on runs that weren't added for it."]}}